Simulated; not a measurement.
{"formula": "Nb3V", "space_group": "Cmcm", "property": "altermagnetism and spin splitting", "method": {"name": "r²SCAN", "program": "dft", "known_error": "Its classing of a given order agreed with a second analysis for all 137 antiferromagnets in our tests, so it is as sure as the calculated order and structure."}, "notes": ["In the calculated order, spins are opposed in half of the V–V pairs at 2.77 Å and in all at 3.26 Å. The real crystal's pattern can be another.", "The remaining notes are on the crystal's structure and ground state.", "r²SCAN can give a metal moments that are too large, or that the real one lacks, and can choose the wrong order."], "caution": "The crystal's structure or ground state is in some doubt; see the notes after the results.", "values": {"is_altermagnet": false, "largest_spin_moment_within_a_sphere_μB": 1.43}, "structure": {"cell": {"a": 9.203, "b": 9.149, "c": 3.261}, "sites": [["Nb", "4c", 0, 0.1281, 0.25], ["Nb", "8g", 0.2461, 0.3755, 0.25], ["V", "4c", 0, 0.6221, 0.25]], "relaxed_in": "r²SCAN", "starting_structure": "a calculated one from the Alexandria database"}, "ground_state": {"method": "r²SCAN", "program": "dft", "energy_above_hull_meV_per_atom": 58, "magnetic_order": "antiferromagnetic"}, "notes_on_the_results": {"notes": ["It isn't an altermagnet, since a translation takes one spin's atoms to the other's, which makes the two spins' bands the same at every k-point. None of the orders that were searched is one.", "The remaining notes are on the crystal's structure and ground state.", "A non-collinear magnetic order, of which none was calculated, is likely to be lower.", "In its magnetic order, a distortion shifts atoms by up to 0.01 Å, which is averaged out in the structure that is given."]}}